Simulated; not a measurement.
{"formula": "Rb2LiGaF6", "space_group": "R-3m", "property": "band gap", "method": {"name": "HSE06, without phonons or spin–orbit coupling, but for the values that name the coupling", "program": "dft"}, "structure": {"cell": {"a": 5.839, "c": 28.397}, "sites": [["Rb", "6c", 0, 0, 0.1275], ["Rb", "6c", 0, 0, 0.2833], ["Li", "6c", 0, 0, 0.4039], ["Ga", "3a", 0, 0, 0], ["Ga", "3b", 0, 0, 0.5], ["F", "18h", 0.1481, 0.8519, 0.4593], ["F", "18h", 0.1559, 0.8441, 0.0381]], "relaxed_in": "r²SCAN", "starting_structure": "a measured one from the Crystallography Open Database"}, "values": {"band_gap_eV": 8.89, "gap_type": "direct", "valence_top_at": "Γ", "conduction_bottom_at": "Γ", "least_direct_gap_eV": 8.89, "band_gap_with_spin_orbit_eV": 8.89}, "ground_state": {"method": "r²SCAN", "program": "dft", "energy_above_hull_meV_per_atom": 0, "band_gap_eV": 7.47, "magnetic_order": "none"}, "notes_on_the_results": {"notes": ["Spin–orbit coupling doesn't change the gap in r²SCAN on this structure, and so is taken not to change HSE06's."], "on_the_method": {"known_error": "In our tests on 19 halides to which it gave over 6 eV, HSE06 was 2 eV narrower than the measured gap on average."}}, "run_times": {"this_property": ["HSE06 single point with band energies (20 atoms, 25 k-points, bands at 3 k-points): 18 s on 16 vCPUs (AMD EPYC).", "r²SCAN+SOC single point with band energies (20 atoms, 32 k-points, with a search for the band edges over many further k-points): 12 s on 16 vCPUs (AMD EPYC).", "Together these used 8.0 vCPU-minutes.", "Of these, the runs added for a study of the band edges with spin–orbit coupling (methods run: r²SCAN+SOC) used 3.2 vCPU-minutes.", "A calculation may also rest on runs that weren't added for it."]}}